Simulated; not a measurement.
{"formula": "ZrO2", "space_group": "P4_2/nmc", "property": "point defect", "of": {"defect": "interstitial Cr"}, "method": {"name": "DD-RSH-CAM supercell at one k-point, with the atoms relaxed from where r²SCAN left them after a search in PBEsol, and corrected for its size", "program": "VASP 6.6.1, with our DFT code for the band gap and the permittivities, and pydefect 0.10.1 for the correction", "known_error": "Only four levels of V to Ni in semiconductors were checked, which were 0.5 eV from measured ones on average and up to 1.2; those tests had no relaxation in the hybrid. This method failed a later check on impurities of many sorts, though it would have passed without the cases in Ge. It missed 6 of 24 measured levels, and we allowed at most a fifth. With each missed one put at a band edge, it was off by 19% of the gap on average, and a guess of mid-gap by 28%. That leaves out 82 more, which it hadn't settled or hadn't been run for. Of the 17 in hosts other than Ge it missed 3, and was off by 14%, against that guess's 25%."}, "notes": ["Charges from +6 to 0 were calculated, in a supercell of 60 atoms whose images lie 9.6 Å apart. There, at one mean-value k-point, away from Γ, VASP relaxed 36 defect structures with PBEsol, and then, with r²SCAN, the best at each charge that the defect held. A relaxation stops, often at its first step in the second functional, once it is predicted to gain under 4 meV more in the first or 8 meV in the second, and that gain is counted. One that runs out of steps may have up to 50 meV left. The size correction (after Kumagai and Oba) uses a static permittivity of 18 to 75 by axis.", "Only its likeliest places were calculated, so a lower one may have been missed. Only the nearest neighbours are listed, so longer bonds may be left out.", "The remaining notes are on the crystal's structure and ground state.", "The gap in r²SCAN is typically 20 to 30% too narrow, by our tests."], "caution": "Some of these results are doubtful; see the notes after them.", "values": {"host_band_gap_eV": 6.66, "stable_charges": [5, 3, 1, 0], "further_charges_may_be_stable": true, "transition_levels": [{"charges": "+5/+3", "above_valence_band_eV": 1.8, "below_conduction_band_eV": 4.86}, {"charges": "+3/+1", "above_valence_band_eV": 4.99, "below_conduction_band_eV": 1.67}, {"charges": "+1/0", "above_valence_band_eV": 6.06, "below_conduction_band_eV": 0.6}]}, "structure": {"origin_choice": 2, "cell": {"a": 3.601, "c": 5.228}, "sites": [["Zr", "2a", 0.75, 0.25, 0.75], ["O", "4d", 0.25, 0.25, 0.0532]], "relaxed_in": "r²SCAN", "starting_structure": "a calculated one from the Materials Project"}, "ground_state": {"method": "r²SCAN", "program": "our DFT code", "energy_above_hull_meV_per_atom": 27, "magnetic_order": "none"}, "notes_on_the_results": {"notes": ["VASP then relaxed the perfect cell and eight of the defect's structures in DD-RSH-CAM, on the same lattice. The perfect cell's atoms moved by up to 0.02 Å, which gained 0.04 eV, and the defect's structures were given the same moves beforehand. The valence-band top is the perfect cell's highest level, moved by r²SCAN's step from its k-point to the true top. The gap of 6.66 eV is DD-RSH-CAM's by our DFT code on r²SCAN's structure, plus the 0.04 eV by which relaxing widened it at the cell's k-point. DD-RSH-CAM's share of exact exchange falls from 100% at short range to 20% at long range, which is the inverse of the crystal's electronic permittivity, and is half way between at 0.3 Å. Where a band edge is made of d levels whose shell isn't full, DD-RSH-CAM's gap can be far too wide: by 1 to 3 eV in the monoxides from MnO to NiO (Liu et al., 2020, J. Phys.: Condens. Matter 32, 015502). In our tests it is 0.7 eV too wide in TiO₂, whose shell is empty, and in LiCoO₂, whose cobalt has no moment, it is 6.5 eV where HSE06 gives 4.2.", "With r²SCAN, VASP also ran the states that are stable or nearly so in a larger supercell, of 144 atoms whose images lie 12.7 Å apart, but not every run there finished and came to rest. So they all keep the first cell's energies.", "As the Fermi level rises through the gap, the defect's charge goes from +5 to +3, then +1, then 0. (+5/+3) lies 1.80 eV above the valence-band top and 4.86 eV below the conduction-band bottom. It takes more than one electron at once (negative U), and there the charge +4 lies 0.34 eV higher. (+3/+1) lies 4.99 eV above the valence-band top and 1.67 eV below the conduction-band bottom. It takes more than one electron at once, but there the charge +2 lies 0.02 eV higher, so near that a negative U isn't shown. (+1/0) lies 6.06 eV above the valence-band top and 0.60 eV below the conduction-band bottom. No negative state was found to be stable in the gap.", "Counting from the valence-band top, the study from r²SCAN's energies, in HSE06's gap of 5.7 eV, has (+6/+5) at 0.23 eV; (+5/+4) at 1.36 eV; (+4/+3) at 1.77 eV; (+3/+1) at 3.75 eV; (+1/0) at 4.72 eV. That puts (+6/+5) 5.48 eV, (+5/+4) 4.35 eV, (+4/+3) 3.94 eV, (+3/+1) 1.96 eV and (+1/0) 0.98 eV below HSE06's conduction-band bottom.", "At a charge of +3, with three unpaired electrons and 97% of the atoms' spin on one Cr, it has 6 O at 1.93 to 1.96 Å. At a charge of +5, with three unpaired electrons and 64% of the atoms' spin on one Cr, it has 6 O at 1.80 to 1.95 Å. At a charge of +1, with one unpaired electron and 77% of the atoms' spin on one Cr, it has 6 O at 2.03 to 2.09 Å. At a charge of 0, it has 6 O at 2.04 to 2.15 Å and 1 Zr at 2.42 Å.", "The defect's own relaxation in DD-RSH-CAM gained 0.22 eV at +6, 0.24 eV at +5, 0.11 eV at +4, 0.07 eV at +3, 0.04 eV at +2, 0.03 eV at +1 and 0.03 eV at 0.", "The following capture's numbers are only for information, and aren't settled, since one of its two states isn't counted as stable. At a charge of +5 the defect can capture an electron from the conduction-band bottom, which frees 4.52 eV. The atoms then move, by 5.3 amu^½ Å in mass-weighted distance, and give 0.63 eV to phonons, so the emission peaks at 3.90 eV. Of that relaxation, 0.14 eV is the correction for the cell's size, mostly for the ions' polarisation beyond it. The motion and its forces are only those within the cell. By the forces that set off that motion, the phonons' mean energy is 98 meV, and so the Huang–Rhys factor is 6.4. That makes the band 0.58 eV wide at half its height in the cold, and 0.60 eV at 300 K. The two states' parabolas cross 6.1 eV up, which is the classical barrier to capture without light. Any error in DD-RSH-CAM's gap passes into these energies. This capture is at the level (+5/+4), 2.13 eV above the valence-band top and 4.52 eV below the conduction-band bottom. That isn't among the levels above, since the state at a charge of +4 misses being stable by 0.34 eV where it comes nearest. In that state, with two unpaired electrons and 94% of the atoms' spin on one Cr, it has 6 O at 1.79 to 2.01 Å.", "Where Cr has a partly filled d or f shell, its levels are less sure, since its starting structures and spins come from semilocal functionals, and a hybrid too can misplace such a shell. No run was made at a negative charge, since the search stops where PBEsol shows no level of the defect's own for more electrons, so such a state isn't ruled out. At a charge of +5 the correction for the cell's size is 2.4 eV. It takes the charge as a point, and hasn't been tested here at so high a charge, so what rests on that state is less sure than usual.", "The functionals r²SCAN, HSE06 and DD-RSH-CAM agree that this defect can turn positive (a donor level), but not on its charges: in r²SCAN it is stable at a charge of +6, +5, +4, +3, +1 and 0; in HSE06 at +5, +4, +3, +1 and 0; in DD-RSH-CAM at +5, +3, +1 and 0. A level counts here however deep it is, and needn't dope the crystal. Further charges may be stable in each. Of the levels that can be compared, (+3/+1) differs most: r²SCAN, HSE06 and DD-RSH-CAM put it 66%, 68% and 75% of the way up their gaps, and differ by 9% of the gap. These results aren't independent: each hybrid starts from r²SCAN's structures and spins and tries no other charge, and r²SCAN takes HSE06's band edges.", "Across a series of dopants between the atoms in this crystal, r²SCAN, HSE06 and DD-RSH-CAM mostly agree on the trend of the levels that all three give as values. Among 11 dopants, 33 pairs of those levels have the same charges and lie at least 5% of the gap apart in some functional, and all three put 28 of these pairs in the same order. That leaves out any level that one of them doesn't settle, on which they may agree less. On whether a dopant can turn positive, negative, both or neither anywhere in the gap, they agree for 10 of the 11 whose stable charges all three give.", "The remaining notes are on the crystal's structure and ground state.", "The crystal lies 27 meV per atom above another structure of this formula, a measured one (COD 2300296) in space group P2_1/c."]}, "run_times": {"this_property": ["Our DFT code, r²SCAN DFPT permittivity and Born charges with their ground state (6 atoms, 150 k-points, further k-points of its own for the field's response): 7 s on 4 vCPUs (AMD EPYC).", "Our DFT code, RPA@r²SCAN dielectric matrix at one q-point with its ground state (6 atoms, 8 k-points, 609 empty bands, 150 eV screening cutoff): 5 s on 4 vCPUs (AMD EPYC).", "Our DFT code, DD-RSH-CAM single point (6 atoms, 72 k-points): 10 s on 16 vCPUs (AMD EPYC).", "Our DFT code, DD-RSH-CAM's screened stand-in single point with band energies (6 atoms, 72 k-points, bands at 4 k-points): 15 s on 16 vCPUs (AMD EPYC).", "Our DFT code, r²SCAN single point (6 atoms, 150 k-points): 6 s on 4 vCPUs (Intel Xeon).", "Our DFT code, HSE06 single point with band energies (6 atoms, 72 k-points, bands at 4 k-points): 11 s on 16 vCPUs (AMD EPYC).", "Our DFT code, r²SCAN single point with band energies (6 atoms, 256 k-points, bands at 4 k-points): 9 s on 4 vCPUs (Intel Xeon).", "Our DFT code, r²SCAN DFPT Γ-point phonons, permittivity and Born charges with their ground state (6 atoms, 150 k-points, further k-points of its own for the field's response): 19 s on 4 vCPUs (AMD EPYC).", "pydefect, finite-size charge corrections, 66 runs: 1 to 3 s each on 4 vCPUs, summing to 2.7 min.", "Its runs, timed or not, include those on the perfect crystal, and the semilocal search for the defect's structures."]}}